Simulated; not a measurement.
{"formula": "CmAg5", "space_group": "F-43m", "property": "optical response and colour of a metal", "method": {"name": "r²SCAN", "program": "dft", "known_error": "In our tests on 21 metals, its reflectance near 633 nm missed the measured one by 4 percentage points in the median, but by 19 to 28 in copper, TiN and AuAl₂, and in an earlier test by 38 in VN."}, "notes": ["The spectrum is that of independent particles, without local fields or spin–orbit coupling. The free electrons' damping isn't calculated, but taken as 0.1 eV. The transitions between bands are smeared by 0.1 eV, and their lifetimes, which would smooth peaks and dips, are left out.", "A reflectance is a flat surface's at normal incidence, and the colour is that of its mirror reflection in daylight. They and ε are means over polarisations. The film is free-standing and has that mean ε, and the sunlight is AM1.5G. The sphere is far smaller than the wavelength, and a value for a range is a mean over photon energy.", "r²SCAN puts the filled d bands of Ag too high, so any transitions from them begin too low, in a true metal by some tenths of an eV. These are the figures of the magnetic order that is given, and can change much with that order. The plasma energy and colour can be far off if the moments are false. Correlation, which makes the electrons of a narrow f band heavier, is left out, so the real plasma energies are probably lower. r²SCAN misplaces the f levels of Cm, so the transitions from or to them are unreliable.", "The lowest plasmon is taken as the first energy at which ε₁ rises through zero with an ε₂ under 2, or under 5 if that zero is sharp. The strongest peak of energy loss can lie far higher. Over 8 eV ε₁ often grazes zero, so the plasmon can be many eV wide, and another zero could have counted. Its energy hasn't been tested against measurement.", "The remaining notes are on the crystal's structure and ground state.", "Nearly all the compounds of Cm from which the hull is built are copies of like elements' compounds, so a missing competing phase is likelier than usual.", "r²SCAN can choose the wrong magnetic order in a metal."], "caution": "The crystal's structure or ground state is in some doubt; see the notes after the results.", "values": {"unscreened_plasma_energy_of_free_electrons_eV": 3.85, "lowest_plasmon_eV": 9.43, "interband_onset_eV": null, "reflectance_percent": {"450 nm": 54, "550 nm": 62, "633 nm": 66, "650 nm": 66}, "permittivity_at_633_nm": {"ε1": -11, "ε2": 16}, "interband_ε2": {"0.5 eV": 115, "0.75 eV": 64, "1 eV": 33, "1.25 eV": 19, "1.5 eV": 23, "2 eV": 15, "3 eV": 6.7, "5 eV": 4.5}, "plasmonic_quality_−ε1/ε2_at_633_nm": 0.67, "colour_CIELAB": {"L*": 83, "a*": 0, "b*": 8, "C*": 8}, "sunlight_absorbed_by_an_opaque_piece_percent": 34, "daylight_through_a_10_nm_film_percent": 32, "absorption_of_a_small_sphere_in_water_um2_per_um3": {"400 to 700 nm": 26, "700 to 1350 nm": 5.2}, "mean_interband_ε2_from_800_to_2500_nm": 45}, "structure": {"cell": {"a": 7.806}, "sites": [["Cm", "4a", 0, 0, 0], ["Ag", "4c", 0.25, 0.25, 0.25], ["Ag", "16e", 0.6244, 0.6244, 0.6244]], "relaxed_in": "r²SCAN", "starting_structure": "a guess, made by putting other elements into another crystal's structure, with its cell estimated from like compounds, by learned potentials and a fit to DFT's volumes"}, "ground_state": {"method": "r²SCAN", "program": "dft", "energy_above_hull_meV_per_atom": 12, "magnetic_order": "ferromagnetic", "kind_of_order_is_decided_in_this_method": false}, "notes_on_the_results": {"notes": ["The mean ε₁ first rises through zero at 3.69 eV, but with an ε₂ of 6.4 that is too damped to count as a plasmon. The lowest zero that is sharp, or has little loss, is the plasmon at 9.43 eV.", "The mean ε₂ of the transitions between bands is already over 1 at 0.3 eV, the lowest energy that is looked at, so no onset is given. A clear window, in which it stays under 1 just above the plasmon, is looked for only where the plasmon lies under 5 eV.", "The absorption of a small sphere of it in water has no strong, clear peak between 0.5 and 5 eV, but rises to 88 μm² per μm³ by 5 eV. The sphere's plasmon needs ε₁ near −3.5 and a small ε₂.", "The remaining notes are on the crystal's structure and ground state.", "The magnetic order is undecided, since the lowest states are too close to rank with confidence."]}, "run_times": {"this_property": ["r²SCAN single point with independent-particle optics (6 atoms, 1,024 k-points, 47 empty bands, k·p interpolation between the k-points, spin-polarised): 6.8 min on 4 vCPUs (AMD EPYC)."]}}